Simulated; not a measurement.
{"formula": "ZrTeS4", "space_group": "P2/m", "property": "relaxed structure and formation energy", "method": {"name": "r²SCAN+rVV10", "program": "dft", "known_error": "On layered crystals in our tests, it missed measured formation enthalpies by 0.08 eV per atom and volumes by 1.9% on average. Its competing phases and elements may have used any of our builds. Put on one zero, their energies agreed within 0.13 meV per atom in nine of ten, but about one magnetic run in fifty ended in another state."}, "notes": ["A learned potential took the relaxation's first steps, and DFT finished it. No distortion of lower symmetry was looked for, except any that an order of spins or orbitals brings, so the crystal may be unstable against one.", "The values with spin–orbit coupling rest on a further run, with no atom moved. All the others leave it out.", "The hull is built from a list of measured and predicted phases of these elements, in the same method. Most of those were relaxed by a learned potential and then loosely by DFT, which in a few left the potential's cell as it was.", "In our tests the cohesive energies of 22 transition metals missed by 0.4 eV per atom on average, and a compound carries its elements' errors in proportion.", "A label such as S1 counts that element's sites, in the structure's order.", "The formation energy is relative to ω-Zr (lower in r²SCAN+rVV10 than its usual form), trigonal Te and orthorhombic S₈.", "Our list of phases has no other structure of this formula, so none was compared.", "Without spin–orbit coupling, a narrow gap in r²SCAN+rVV10 of a compound of Sb, Te, Hg or Tl can be too wide as well as too narrow."], "values": {"formation_energy_eV_per_atom": -0.855, "energy_above_hull_meV_per_atom": 104, "cohesive_energy_eV_per_atom": 4.32, "band_gap_eV": 1.17, "gap_is_direct": false, "least_direct_gap_eV": 1.24, "density_g_per_cm3": 4.02, "volume_Å3_per_atom": 23.87, "magnetic_order": "none", "formation_energy_with_spin_orbit_eV_per_atom": -0.848, "band_gap_with_spin_orbit_eV": 1.09, "least_direct_gap_with_spin_orbit_eV": 1.16, "dimensions_of_bonding": 2, "is_polar": false, "nearest_neighbours_Å": {"Zr–S": 2.58, "Te–S": 2.64}, "neighbours": {"Zr": "6 S at 2.58 Å [ZrS₆ octahedron]", "Te": "6 S (2 at 2.64 and 4 at 2.65 Å) [TeS₆ octahedron, angles 86 to 94°]", "S1": "1 Zr at 2.58 Å and 2 Te at 2.65 Å", "S2": "2 Zr at 2.58 Å and 1 Te at 2.64 Å"}, "shortest_distances_of_other_pairs_Å": {"Zr–Zr": 3.73}, "lowest_mixture_of_other_formulas": [{"formula": "ZrS3", "space_group": "P2_1/m", "share_of_atoms": 0.667, "formation_energy_eV_per_atom": -1.439, "structure_is_from": "the Materials Project"}, {"formula": "S", "share_of_atoms": 0.167}, {"formula": "Te", "share_of_atoms": 0.167}], "energy_above_that_mixture_meV_per_atom": 104}, "structure": {"cell": {"a": 6.568, "b": 3.726, "c": 5.851, "beta": 90.52}, "sites": [["Zr", "1a", 0, 0, 0], ["Te", "1e", 0.5, 0.5, 0], ["S", "2m", 0.3241, 0, 0.2517], ["S", "2n", 0.161, 0.5, 0.7549]], "relaxed_in": "r²SCAN+rVV10", "before_relaxation": {"source": "a calculated one from the Alexandria database", "space_group": "P2/m", "cell": {"a": 6.612, "b": 3.755, "c": 6.648, "beta": 90.67}, "sites": [["Zr", "1a", 0, 0, 0], ["Te", "1e", 0.5, 0.5, 0], ["S", "2m", 0.3254, 0, 0.2224], ["S", "2n", 0.1609, 0.5, 0.7838]]}}, "notes_on_the_results": {"notes": ["Through its 6 S, Zr shares edges with 2 Zr and 4 Te. Through its 6 S, Te shares edges with 4 Zr and 2 Te.", "The strongest bonds, judged by their lengths, form layers, and the shortest contact between those is S–S at 3.64 Å.", "No moments survive from a start with parallel spins.", "The band gap is indirect, from the zone-boundary point k = (0, 0.5, 0.5) to the zone-boundary point k = (0.5, 0, 0). The least direct gap lies at the zone-boundary point k = (0.5, 0, 0). Here k is in the reciprocal axes of the conventional cell."]}, "run_times": {"relaxation_and_ground_state": ["The learned potential PET-MAD, first guess at the structure, which DFT may not use (6 atoms): 15 s on 4 vCPUs (AMD EPYC).", "r²SCAN+rVV10 single point, 2 runs (6 atoms): 6 s (48 k-points) and 8 s (60 k-points, spin-polarised) on 4 vCPUs (AMD EPYC).", "r²SCAN+rVV10 relaxation, 2 runs (6 atoms, 60 k-points): 7 s (2 steps) and 14 s (8 steps) on 4 vCPUs (AMD EPYC).", "r²SCAN+rVV10 relaxation (6 atoms, 280 k-points, 6 steps): 14 s on 16 vCPUs (AMD EPYC).", "r²SCAN+rVV10 single point with band energies, 2 runs (6 atoms, 60 k-points): 8 s (bands at 60 k-points) and 10 s (bands at 141 k-points) on 4 vCPUs (AMD EPYC).", "r²SCAN+rVV10+SOC single point with band energies (6 atoms, 48 k-points, bands at 11 k-points): 5 s on 16 vCPUs (AMD EPYC).", "Together these used 9.6 vCPU-minutes."]}}